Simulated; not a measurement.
{"formula": "K2AuSb", "space_group": "Cmcm", "property": "phonon spectrum", "method": {"name": "harmonic phonons by finite displacements in r²SCAN+rVV10", "program": "The DFT code for the forces and phonopy 4.13 for the interpolation, with our own scripts for the force constants and sums", "known_error": "In our tests of r²SCAN on insulators without moments, the highest optical frequency at Γ, without any longitudinal shift, was typically 1.3% from the measured one (91 crystals) and the entropy at 298 K 1.2% (62), with nine in ten within about 6 and 4%, but one soft polar mode was 30% too low."}, "notes": ["The force constants are from frozen waves at 6 distinct wavevectors, on a superlattice that is at least 12 Å across.", "The LO–TO splitting is from Born charges and ε∞ found by perturbation theory with r²SCAN.", "The optical frequencies at Γ are without the shift of the longitudinal modes.", "The sums over the modes are given whether or not the crystal survives to each temperature, and leave out anharmonicity and thermal expansion.", "An instability between the calculated wavevectors could be missed, as could a weak one to a uniform strain.", "The Debye temperature is that of a Debye spectrum with the same mean frequency, and can lie far from the usual one, which rests on the sound waves.", "A negative frequency is an imaginary one.", "Wavevectors q are in the reciprocal axes of the conventional cell.", "The values leave out spin–orbit coupling.", "The remaining notes are on the crystal's structure and ground state.", "Without spin–orbit coupling, a narrow gap in r²SCAN+rVV10 of a compound of Sb, Te, Hg or Tl can be too wide as well as too narrow."], "caution": "Some of these results are doubtful; see the notes after them.", "structure": {"cell": {"a": 10.383, "b": 7.841, "c": 6.458}, "sites": [["K", "8g", 0.1701, 0.3329, 0.25], ["Au", "4a", 0, 0, 0], ["Sb", "4c", 0, 0.7308, 0.25]], "relaxed_in": "r²SCAN+rVV10", "starting_structure": "a calculated one from the Materials Project"}, "values": {"has_imaginary_modes": false, "highest_frequency_cm-1": 191, "optical_frequencies_at_gamma_cm-1": [36, 36, 55, 55, 56, 78, 84, 84, 85, 85, 98, 104, 109, 128, 128, 131, 132, 136, 157, 162, 183], "highest_longitudinal_frequency_at_gamma_cm-1": 191, "frequencies_at_zone_boundary_cm-1": {"q = (1/2, 1/2, 1/2)": [24, 24, 36, 36, 44, 44, 67, 67, 77, 77, 85, 85, 91, 91, 102, 102, 126, 126, 131, 131, 152, 152, 174, 174], "q = (1, 0, 0)": [25, 27, 33, 34, 35, 38, 55, 65, 72, 77, 81, 88, 101, 103, 117, 117, 118, 123, 127, 137, 151, 155, 159, 181], "q = (0, 0, 1/2)": [27, 27, 35, 35, 41, 41, 52, 52, 78, 78, 82, 82, 98, 98, 105, 105, 134, 134, 136, 136, 138, 138, 180, 180], "q = (1/2, 1/2, 0)": [29, 29, 35, 36, 42, 57, 57, 70, 75, 75, 78, 79, 99, 100, 109, 110, 114, 123, 128, 139, 147, 158, 160, 187], "q = (1, 0, 1/2)": [34, 34, 38, 38, 46, 46, 57, 57, 81, 81, 86, 86, 92, 92, 109, 109, 123, 123, 138, 138, 140, 140, 176, 176]}, "dispersion_cm-1": {"(ζ, 0, 0)": {"ζ = 0": [0, 0, 0, 36, 36, 55, 55, 61, 78, 84, 84, 85, 85, 98, 109, 110, 128, 128, 131, 136, 149, 157, 162, 183], "ζ = 1/4*": [6, 9, 22, 35, 36, 55, 59, 64, 76, 78, 84, 84, 91, 99, 110, 111, 118, 126, 135, 136, 150, 157, 162, 183], "ζ = 1/2*": [15, 18, 33, 34, 36, 55, 57, 72, 74, 78, 82, 83, 94, 101, 112, 112, 114, 119, 133, 140, 151, 158, 161, 182], "ζ = 3/4*": [23, 24, 34, 35, 35, 45, 55, 67, 73, 78, 82, 87, 98, 102, 114, 116, 116, 119, 129, 139, 152, 157, 158, 181], "ζ = 1": [25, 27, 33, 34, 35, 38, 55, 65, 72, 77, 81, 88, 101, 103, 117, 117, 118, 123, 127, 137, 151, 155, 159, 181]}, "(0, ζ, 0)": {"ζ = 0": [0, 0, 0, 36, 39, 55, 55, 56, 78, 84, 84, 85, 98, 103, 104, 109, 128, 128, 131, 132, 136, 157, 162, 191], "ζ = 1/4*": [-8, 19, 29, 35, 38, 48, 56, 62, 76, 79, 83, 89, 97, 101, 103, 110, 125, 127, 132, 134, 138, 158, 160, 190], "ζ = 1/2*": [11, 30, 34, 36, 42, 44, 57, 66, 72, 73, 83, 89, 94, 104, 110, 112, 120, 128, 130, 132, 142, 158, 160, 187], "ζ = 3/4*": [24, 30, 33, 35, 39, 39, 56, 67, 68, 77, 83, 87, 96, 108, 115, 116, 117, 126, 127, 135, 147, 156, 159, 184], "ζ = 1": [25, 27, 33, 34, 35, 38, 55, 65, 72, 77, 81, 88, 101, 103, 117, 117, 118, 123, 127, 137, 151, 155, 159, 181]}, "(0, 0, ζ)": {"ζ = 0": [0, 0, 0, 36, 36, 55, 55, 56, 84, 84, 85, 85, 89, 98, 104, 109, 128, 128, 131, 132, 136, 162, 168, 183], "ζ = 1/8*": [8, 12, 15, 36, 36, 54, 54, 56, 81, 84, 85, 87, 89, 95, 104, 111, 128, 129, 132, 133, 135, 159, 171, 183], "ζ = 1/4*": [15, 23, 26, 34, 35, 51, 53, 54, 78, 82, 84, 89, 91, 91, 104, 115, 129, 131, 132, 133, 135, 152, 175, 182], "ζ = 3/8*": [22, 32, 32, 33, 36, 47, 52, 53, 77, 81, 83, 83, 94, 96, 101, 113, 132, 133, 134, 134, 136, 146, 178, 181], "ζ = 1/2": [27, 27, 35, 35, 41, 41, 52, 52, 78, 78, 82, 82, 98, 98, 105, 105, 134, 134, 136, 136, 138, 138, 180, 180]}}, "density_of_states": {"bin_width_cm-1": 10, "percent_of_modes": [0, 1, 5, 13, 4, 6, 4, 9, 9, 6, 7, 5, 7, 7, 5, 4, 2, 3, 3, 0]}, "mean_frequency_cm-1": 93, "mean_frequency_by_element_cm-1": {"K": 101, "Au": 61, "Sb": 106}, "debye_temperature_of_the_mean_frequency_K": 178, "widest_gap_cm-1": 0, "zero_point_energy_meV_per_atom": 17.2, "vibrational_free_energy_meV_per_atom": {"50 K": 15, "100 K": 6, "200 K": -28, "298 K": -73, "600 K": -257, "1000 K": -560}, "vibrational_entropy_J_per_K_mol_atoms": {"50 K": 11.1, "100 K": 23.7, "200 K": 39.4, "298 K": 49.1, "600 K": 66.3, "1000 K": 79.0}, "isochoric_heat_capacity_J_per_K_mol_atoms": {"50 K": 14.5, "100 K": 21.1, "200 K": 23.9, "298 K": 24.4, "600 K": 24.8, "1000 K": 24.9}, "isochoric_specific_heat_at_298_K_J_per_g_K": 0.246, "mean_on_site_force_constant_N_per_m": {"K": 26, "Au": 73, "Sb": 100}, "rms_displacement_along_one_axis_at_298_K_Å": null, "rms_displacement_along_one_axis_at_0_K_Å": null, "rms_displacement_by_axis_at_298_K_Å": null}, "ground_state": {"method": "r²SCAN+rVV10", "program": "dft", "energy_above_hull_meV_per_atom": 0, "magnetic_order": "none"}, "notes_on_the_results": {"notes": ["No mode is imaginary at the wavevectors that were calculated. Between them the interpolation dips to 7i cm⁻¹ in a few modes, which is probably its own error. Calculated directly at q = (0, 1/3, 0), where it gave 7i, the lowest mode is 12 cm⁻¹.", "The zone's boundary is listed only where a wave doubles the cell. The softest mode there has 59% of its kinetic energy on Au and 34% on Sb.", "The spectrum has no gap wider than 6 cm⁻¹.", "The displacements are unsettled and may be far off, and the sums at 50 to 200 K are less sure than the rest, since they rest on the longest waves, which the interpolation makes too soft.", "The dispersion's lines are in the reciprocal axes of the conventional cell, and run from Γ up to the wave that doubles the primitive cell. A point with * is interpolated, which is least sure for the lowest branches, and can make a real mode imaginary. At ζ = 0 the longitudinal modes have their shift for that direction. Here the interpolation may well make the lowest modes too soft."]}, "run_times": {"this_property": ["r²SCAN+rVV10 single point, 2 runs (8 atoms): 17 s (108 k-points) and 22 s (128 k-points) on 4 vCPUs (AMD EPYC).", "r²SCAN+rVV10 single point, 42 runs: from 11 s (8 atoms, 128 k-points) to 83 s (48 atoms, 18 k-points) on 16 vCPUs (AMD EPYC), summing to 18 min.", "r²SCAN DFPT permittivity and Born charges with their ground state (8 atoms, 105 k-points, further k-points of its own for the field's response): 35 s on 16 vCPUs (Intel Xeon).", "phonopy, phonon spectrum and thermal properties from given force constants (8 atoms): 2 s on 4 vCPUs (Intel Xeon).", "phonopy, phonon density of states from given force constants (8 atoms): 2 s on 4 vCPUs (Intel Xeon).", "phonopy, phonon dispersion from given force constants (8 atoms): 1 s on 4 vCPUs (Intel Xeon).", "Together these used 5.1 vCPU-hours."]}}